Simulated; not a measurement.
{"formula": "Sr2Rh2Sn", "space_group": "Fdd2", "property": "Bader charges", "method": {"name": "r²SCAN, with Bader's analysis of the density", "program": "our DFT code", "known_error": "In our tests on over 100 crystals, our DFT code's and VASP's mean charges of an element differed by 0.01 e in the median, and by about 0.3 e at most, in perchlorates, where our DFT code's match a calculation with all the electrons."}, "notes": ["A Bader charge is not an oxidation state: in a salt it's usually smaller, and in an alloy it also counts how the atoms share the space.", "Our own script averages the atoms' charges, and gives any maximum of the density on a bond between two like atoms of a non-metal or metalloid to those atoms.", "Electrons between the atoms, as in an electride, count as an atom's unless the density has a maximum there.", "The values leave out spin–orbit coupling."], "structure": {"cell": {"a": 10.614, "b": 15.848, "c": 5.955}, "sites": [["Sr", "16b", 0.0781, 0.201, 0], ["Rh", "16b", 0.0855, 0.1284, 0.4981], ["Sn", "8a", 0, 0, 0.2676]], "relaxed_in": "r²SCAN", "starting_structure": "a calculated one, made by putting other elements into a structure from the Materials Project or the Crystallography Open Database and relaxing it with the learned potential PET-OMat"}, "values": {"mean_charges_e": {"Sr": 1.31, "Rh": -1.2, "Sn": -0.21}, "mean_basin_volumes_Å3": {"Sr": 20.1, "Rh": 28.4, "Sn": 28.2}}, "ground_state": {"method": "r²SCAN", "program": "our DFT code", "energy_above_hull_meV_per_atom": 39, "magnetic_order": "none"}, "notes_on_the_results": {"notes": ["The remaining notes are on the crystal's structure and ground state.", "The crystal lies 39 meV per atom above another structure of this formula, one from OQMD in space group C2/c."]}, "run_times": {"this_property": ["Our DFT code, r²SCAN single point with Bader charges (10 atoms, 480 k-points): 20 s on 16 vCPUs (AMD EPYC)."]}}